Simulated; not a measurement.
{"formula": "YFe5", "space_group": "P6/mmm", "property": "phonon-limited electrical resistivity", "method": {"name": "Harmonic phonons and their coupling to each spin's electrons by linear response in PBEsol, without spin–orbit coupling, and then the Boltzmann equation with the spins held in the ground state's order, whose result our own script scales to the converged plasma energies", "program": "dft", "known_error": "It leaves out magnons and disorder of the spins, and in our tests it gave 0.24 to 0.79 times the measured resistivities of seven magnets that are ordered at 300 K, and Fe's current a polarisation of 21%, against 77% measured in a film (arXiv:2412.20531)."}, "notes": ["The mesh of phonons stands for a supercell 12 Å wide.", "The resistivity that is given without an axis is the inverse of the conductivity's mean over directions, any mean free path is a mean too, and each plasma energy a root mean square.", "The current is shared between the spins by Ziman's formula, as if only phonons scattered, and no collision flipped a spin.", "Magnons and disorder of the spins are left out. They add to the resistivity and mix the two spins' currents, the more so the nearer the ordering temperature is, which isn't calculated here.", "A magnet's phonons are interpolated plainly, with no correction from the mesh for the Fermi surface, which can put λ a fifth or more off.", "These numbers are for spins that are held in order, which can itself make directions differ. If the real crystal orders only below 300 K, or not at all, then at 300 K its current isn't polarised, and any disordered moments may scatter more than the phonons do.", "It's in PBEsol since we don't run r²SCAN's linear response on magnets.", "The remaining notes are on the crystal's structure and ground state.", "r²SCAN puts the magnetic metals Cr, Fe and Co too low in energy beside many of their compounds, so one that has been made can seem unstable, most of all where that element is among its competing phases.", "r²SCAN can give a metal moments that are too large, or that the real one lacks, and can choose the wrong order."], "caution": "Some of these results are doubtful; see the notes after them.", "values": {"resistivity_300K_microohm_cm": 17, "resistivity_by_axis_300K_microohm_cm": {"a": 19, "c": 14}, "current_weighted_mean_free_path_300K_nm": 6.3, "currents_spin_polarisation_towards_the_majority_percent": 5, "largest_size_of_that_polarisation_along_any_direction_percent": 10, "carriers_by_spin": {"majority": {"plasma_energy_eV": 3.3, "states_at_fermi_level_per_eV_per_atom": 0.44, "electron_phonon_coupling_lambda": 0.3, "transport_electron_phonon_coupling": 0.32}, "minority": {"plasma_energy_eV": 3.2, "states_at_fermi_level_per_eV_per_atom": 0.36, "electron_phonon_coupling_lambda": 0.38, "transport_electron_phonon_coupling": 0.35}}}, "structure": {"cell": {"a": 5.132, "c": 3.929}, "sites": [["Y", "1a", 0, 0, 0], ["Fe", "2c", "1/3", "2/3", 0], ["Fe", "3g", 0.5, 0, 0.5]], "relaxed_in": "r²SCAN", "starting_structure": "a calculated one from the Materials Project"}, "ground_state": {"method": "r²SCAN", "program": "dft", "energy_above_hull_meV_per_atom": 21, "magnetic_order": "ferromagnetic"}, "notes_on_the_results": {"notes": ["The values aren't for the structure given, but for the one to which it relaxes again in PBEsol, where its volume is 9.9% smaller and its cell's proportions change by 4%. The moments within its atoms' spheres are 32% below the ground state's, and its net moment is 8.96 μB per formula unit, against the ground state's 12.13.", "Any mean free path isn't scaled to the converged plasma energies, and its convergence wasn't checked. With an eighth of the points on the mesh for the Fermi surface, the resistivity differs by up to 2%. For any spin that carries much of the current, the full mesh's density of states is within 3% of the converged one. The phonons' own mesh wasn't refined. The phonons were calculated directly at none of the wavevectors that would double the primitive cell, so an instability there could be missed.", "In PBEsol the crystal relaxed again to a volume 10% smaller than the ground state's. So a difference from a value for the structure given may be partly the structure's."]}, "run_times": {"this_property": ["PBEsol single point, 2 runs (6 atoms, spin-polarised): 7 s (150 k-points) and 18 s (1,300 k-points) on 4 vCPUs (Intel Xeon).", "PBEsol relaxation (6 atoms, 640 k-points, spin-polarised, 7 steps): 26 s on 4 vCPUs (Intel Xeon).", "PBEsol DFPT electron–phonon coupling with its ground state and Boltzmann resistivity (6 atoms, 9×9×9 k-mesh, 3×3×3 q-mesh, 22×22×22 fine k- and q-mesh, spin-polarised): 14 min on 60 vCPUs (AMD EPYC).", "Together these used 14 vCPU-hours."]}}